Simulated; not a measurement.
{"film": "amorphous In–Ga oxide (In:Ga = 1:2)", "defect": "an oxygen vacancy", "method": "Plane-wave PAW DFT in VASP 6.6.1, with the potentials In_d, Ga_d_GW, Zn, O and H, at 450 eV, in a periodic amorphous cell of about 72 metal atoms, made self-consistent at the one k-point (¼, ¼, ¼). Each run begins with a rough one in PBEsol, which in a charged cell gives a BRMIX warning, as it starts from neutral atoms. Every run is a single point at a structure that r²SCAN relaxed in our DFT code, in a cell that a learned potential had quenched. A defect's structure is a minimum from a search about one site. It needn't be the lowest there, nor its charge the stable one. The cell has one defect for about 100 O, and a uniform background cancels any charge. Its O are matched to the perfect film's by the least movement, which also names any vacant site, and a distance from the defect is from the nearest of that site and its H. The O K edge is the absorption of X-rays by one O's 1s electron, in the dipole approximation, as the mean of three polarisations. The cell is made self-consistent, without spin, with a whole 1s electron or half of one taken from that O and from the cell, in the meta-GGA r²SCAN or LAK. With that density held, the empty levels are found at four special k-points. A line's energy is its level, plus the cost in total energy of the whole hole in the same functional, plus one constant for each method, which puts crystalline ZnO's highest peak at 537.6 eV, the median of seven published spectra, which span 1.1 eV. Lines are Gaussians, 1 eV wide at half height, and there are no vibrations or excitations of a second electron. Everything is for 528 to 548 eV. The edge is where the cross-section first reaches 0.25 Mb, the mean energy is weighted by it, and a peak is a maximum that stands out by 3% of the highest. An initial-state shift is the depth of r²SCAN's 1s level with no hole, less the mean in the perfect cell. For that, the levels of the half of the atoms that lie furthest from the defect are aligned with the perfect cell's. The O is the hydroxyl's, or at a vacancy the one within 4 Å whose level the vacancy changes most, up or down. It's compared with the O at the same site of the perfect film. A film's spectrum would be the mean over all its O. In, Ga and Zn count as bonded to O within 2.65, 2.35 and 2.5 Å, and to H within 2.45, 2.2 and 2.25, and H to O within 1.3.", "film's_making": "The film is modelled by 8 cubic, periodic and stoichiometric cells of 180 atoms, with no surface and no hydrogen of their own. A learned potential cooled each from a melt, at 10 K/ps from 1,900 to 700 K, at no pressure. r²SCAN relaxed the cells to zero pressure, though a cube keeps a shear stress of about 1 GPa, and aged them: it put a vacancy (neutral, and +2) or a proton at each O, or a hydride beside each metal atom, relaxed, undid that and relaxed again, and kept any form that was over 0.04 eV lower with no O–O or metal–metal bond. A wider search can still find lower ones. A sputtered or ALD film isn't made so, and its structure may differ.", "known_errors": "At three sites in r²SCAN with a whole hole, a 3×3×3 mesh in place of the four k-points changed the cross-section by 1% on average, and moved the edge and peaks by at most 0.1 eV, though a faint peak can come or go. No larger cell was tried, and no second code has repeated a spectrum.", "lab_check": "Six measured peaks of crystalline β-Ga₂O₃, In₂O₃ and Mg(OH)₂ were compared with our nearest ones. On the scale that we had fixed beforehand, from the highest peaks of ZnO and MgO, r²SCAN's with a whole hole were 1.0 eV off on average, or 30% of the peaks' spacing, which misses our bar of 15%. That matched different peaks of MgO, so after seeing the spectra we set the scale here on ZnO alone. On it the miss is 0.5 eV (15%) with a whole hole in either functional, which is no fresh test. Half a hole does as well on the oxides, but gives no separate first peak in the hydroxide. The heights weren't checked, and we found no measured spectrum of a film like these or of a defect.", "series": "O K edges: oxygen vacancies in amorphous In–Ga oxide (In:Ga = 1:2)", "cell": {"name": "cell 5, site 73", "atoms_with_no_defect": "In24 Ga48 O108", "side_Å": 13.04, "film's_density_g/cm³": 5.82}, "charge": "0", "metals_about_the_vacant_site_in_the_perfect_film": "In2Ga", "atoms_within_4_Å_of_the_defect_or_described_below,_by_their_numbers_in_this_cell,_xyz_in_Å": "the vacant site: 0.00 0.00 0.00; O 96: 1.12 0.04 1.07; Ga 40: -0.50 0.29 -1.53; In 1: -1.32 0.31 0.98; In 4: 1.58 -2.07 0.62; O 113: -1.90 -1.08 -1.68; O 98: 0.74 -0.45 -2.63; In 6: 2.19 1.85 0.37; O 95: -1.54 2.57 1.13; O 119: 0.62 -2.86 -1.39; O 137: -2.48 -1.66 1.31; O 155: 2.99 -1.21 -0.65; O 129: 1.89 2.06 -1.76; O 103: -1.84 1.50 -2.41; Ga 48: 1.75 0.14 2.91; O 157: 0.04 -3.08 1.59; O 116: -3.28 1.15 -0.38; Ga 42: -0.97 -2.47 -2.42; O 139: 0.04 -0.37 3.65; Ga 31: -2.34 2.78 -0.62; O 166: 1.91 2.02 2.53; O 109: -2.81 0.63 2.48; O 177: 2.08 -1.76 2.78; Ga 50: -3.30 0.15 -2.07; Ga 55: -0.24 -2.24 3.27", "O": "atom 96", "is": "the most changed O within 4 Å", "neighbours_(and_how_many_O_each_metal_has)": "Ga at 1.94 Å (5 O), In at 2.20 Å (6 O), In at 2.22 Å (5 O), In at 2.46 Å (5 O)", "from_the_defect_Å": 1.55, "in_the_perfect_film": "Ga at 1.82 Å (5 O), Ga at 1.97 Å (5 O), In at 2.09 Å (5 O)", "moved_from_there_Å": 1.32, "initial-state_shift_in_r²SCAN_eV": -0.05, "of_which_the_change_from_the_perfect_film_eV": 0.62, "absorption_in_the_perfect_film": {"cross-section_in_Mb_at_every_0.5_eV_from_528_eV": {"r²SCAN, whole hole": "0.00 0.00 0.00 0.00 0.01 0.03 0.08 0.17 0.33 0.45 0.49 0.52 0.57 0.60 0.61 0.67 0.77 0.72 0.62 0.70 0.85 0.94 0.95 0.89 0.83 0.80 0.70 0.60 0.53 0.49 0.46 0.42 0.37 0.35 0.34 0.35 0.36 0.37 0.37 0.36 0.36", "r²SCAN, half a hole": "0.00 0.00 0.00 0.00 0.02 0.06 0.13 0.24 0.37 0.47 0.51 0.51 0.48 0.48 0.53 0.64 0.77 0.73 0.69 0.74 0.85 0.98 1.04 1.02 1.04 1.02 0.92 0.81 0.75 0.69 0.63 0.55 0.48 0.45 0.44 0.43 0.42 0.42 0.42 0.40 0.40", "LAK, whole hole": "0.00 0.00 0.00 0.00 0.01 0.03 0.09 0.20 0.35 0.45 0.46 0.48 0.55 0.59 0.60 0.67 0.76 0.69 0.59 0.68 0.82 0.89 0.90 0.83 0.76 0.75 0.69 0.59 0.53 0.50 0.47 0.42 0.37 0.34 0.34 0.35 0.36 0.36 0.36 0.36 0.35"}, "peaks_in_eV_(and_Mb)": {"r²SCAN, whole hole": "536.1 (0.78), 538.8 (0.95)", "r²SCAN, half a hole": "533.2 (0.51), 536.1 (0.78), 540.2 (1.04)", "LAK, whole hole": "536.1 (0.76), 538.8 (0.90)"}, "edge_eV": {"r²SCAN, whole hole": 531.75, "r²SCAN, half a hole": 531.53, "LAK, whole hole": 531.68}, "mean_energy_eV": {"r²SCAN, whole hole": 539.12, "r²SCAN, half a hole": 539.45, "LAK, whole hole": 539.12}}, "absorption_with_the_defect": {"cross-section_in_Mb_at_every_0.5_eV_from_528_eV": {"r²SCAN, whole hole": "0.00 0.00 0.00 0.00 0.01 0.07 0.31 0.61 0.62 0.61 0.72 0.81 0.80 0.76 0.77 0.64 0.48 0.45 0.52 0.57 0.55 0.60 0.64 0.65 0.61 0.55 0.54 0.54 0.48 0.44 0.41 0.39 0.40 0.40 0.41 0.46 0.48 0.44 0.41 0.43 0.45", "r²SCAN, half a hole": "0.00 0.00 0.00 0.01 0.05 0.19 0.48 0.64 0.60 0.67 0.80 0.82 0.84 0.98 0.95 0.70 0.57 0.61 0.67 0.62 0.60 0.64 0.72 0.75 0.72 0.70 0.70 0.65 0.59 0.54 0.49 0.48 0.46 0.45 0.50 0.54 0.50 0.47 0.48 0.51 0.52", "LAK, whole hole": "0.00 0.00 0.00 0.00 0.01 0.10 0.37 0.62 0.60 0.61 0.71 0.78 0.77 0.75 0.73 0.57 0.44 0.43 0.49 0.53 0.52 0.56 0.60 0.62 0.59 0.54 0.54 0.53 0.47 0.44 0.41 0.40 0.39 0.39 0.40 0.46 0.47 0.43 0.42 0.44 0.45"}, "peaks_in_eV_(and_Mb)": {"r²SCAN, whole hole": "531.7 (0.65), 533.7 (0.82), 539.3 (0.65), 545.8 (0.48)", "r²SCAN, half a hole": "531.5 (0.64), 534.7 (1.01), 537.0 (0.67), 539.4 (0.75), 545.5 (0.54)", "LAK, whole hole": "531.6 (0.63), 533.7 (0.79), 539.5 (0.62), 545.8 (0.47)"}, "edge_eV": {"r²SCAN, whole hole": 530.9, "r²SCAN, half a hole": 530.62, "LAK, whole hole": 530.82}, "mean_energy_eV": {"r²SCAN, whole hole": 538.63, "r²SCAN, half a hole": 538.64, "LAK, whole hole": 538.64}}, "change_from_the_perfect_film_eV": {"edge": {"r²SCAN, whole hole": -0.85, "r²SCAN, half a hole": -0.91, "LAK, whole hole": -0.86}, "mean energy": {"r²SCAN, whole hole": -0.49, "r²SCAN, half a hole": -0.81, "LAK, whole hole": -0.49}}, "run_times": ["r²SCAN ground state, with core levels and field gradients, in VASP, 2 runs (179 to 180 atoms): 662 to 829 s each on 16 vCPUs (AMD EPYC, Intel Xeon).", "r²SCAN single point with a core hole, and its absorption at that density, in VASP, 2 runs (179 to 180 atoms): 2,836 to 3,252 s each on 16 vCPUs (AMD EPYC).", "r²SCAN single point with half a core hole, and its absorption at that density, in VASP, 2 runs (179 to 180 atoms): 2,439 to 2,681 s each on 16 vCPUs (AMD EPYC).", "LAK single point with a core hole, and its absorption at that density, in VASP, 2 runs (179 to 180 atoms): 2,755 to 2,780 s each on 16 vCPUs (AMD EPYC, Intel Xeon).", "LAK ground state, with core levels and field gradients, in VASP, 2 runs (179 to 180 atoms): 910 to 1,024 s each on 16 vCPUs (AMD EPYC)."]}